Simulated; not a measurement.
{"formula": "Bi3O5", "space_group": "C2/m", "property": "Bader charges", "method": {"name": "r²SCAN, with Bader's analysis of the density", "program": "our DFT code", "known_error": "In our tests on over 100 crystals, our DFT code's and VASP's mean charges of an element differed by 0.01 e in the median, and by about 0.3 e at most, in perchlorates, where our DFT code's match a calculation with all the electrons."}, "notes": ["Sites are numbered by element in the order of the structure's list, and are given only where an element's atoms differ by 0.05 e or more.", "A Bader charge is not an oxidation state: in a salt it's usually smaller, and in an alloy it also counts how the atoms share the space.", "Our own script averages the atoms' charges, and gives any maximum of the density on a bond between two like atoms of a non-metal or metalloid to those atoms.", "Electrons between the atoms, as in an electride, count as an atom's unless the density has a maximum there.", "The values leave out spin–orbit coupling."], "caution": "The crystal's structure or ground state is in some doubt; see the notes after the results.", "values": {"mean_charges_e": {"Bi": 2.02, "O": -1.21}, "charges_of_unlike_sites_e": {"Bi1": 2.25, "Bi2": 1.9, "O1": -1.17, "O2": -1.22}, "mean_basin_volumes_Å3": {"Bi": 19.0, "O": 14.6}}, "structure": {"cell": {"a": 11.668, "b": 5.617, "c": 4.215, "beta": 110.04}, "sites": [["Bi", "2a", 0, 0, 0], ["Bi", "4i", 0.3188, 0, 0.2758], ["O", "2c", 0, 0, 0.5], ["O", "8j", 0.1646, 0.2492, 0.1489]], "relaxed_in": "r²SCAN", "starting_structure": "a calculated one from the Materials Project"}, "ground_state": {"method": "r²SCAN", "program": "our DFT code", "energy_above_hull_meV_per_atom": 70, "magnetic_order": "none"}, "notes_on_the_results": {"notes": ["The remaining notes are on the crystal's structure and ground state.", "The crystal's relaxation began in space group C2/c with 16 atoms in the primitive cell, and ended within 0.03 Å of the higher symmetry of space group C2/m.", "By the formula's charges, its Bi has a partly filled s shell, so in the real crystal those ions may split into two valences and open a gap. In our tests BaBiO₃, SrBiO₃ and BiO₂ were metals with one Bi site, but had gaps in lower forms with two."]}, "run_times": {"this_property": ["Our DFT code, r²SCAN single point with Bader charges (8 atoms, 720 k-points): 8 s on 16 vCPUs (AMD EPYC)."]}}